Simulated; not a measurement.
{"title": "On CuCl₂(001), one Cu atom takes 1 PF₃", "sort": "ligand addition", "process": "A model of a step in thermal atomic layer etching. Materials and reagents are varied systematically, so this pair needn't be a known or workable etch.", "surface": "CuCl₂(001). The reacting atom is one of the top Cu atoms, chosen for its low coordination. It starts with 4 Cl as neighbours, of which no Cl is terminal.", "notation": "Each energy is that of its equation's right side less the left, so it's negative where energy is released. What isn't in square brackets is a gas.", "series": [{"series": "On chlorides, heavier halides and chlorinated surfaces, a metal atom takes 1 PF₃", "what_changes": "the surface", "here": "CuCl₂(001)"}, {"series": "On CuCl₂(001), one Cu atom takes 1 of a neutral base", "what_changes": "the ligand", "here": "PF₃"}, {"series": "On CuCl₂(001), one Cu atom takes one PF₃ after another", "what_changes": "their number", "here": 1}], "method": {"slab": "The slab was cut from the crystal, at r²SCAN+rVV10's lattice, as a stoichiometric and nonpolar one whose ending the learned potential PET-MAD chose. Both its sides were relaxed in r²SCAN+rVV10 before its lowest atoms were held. Its ions start in high spin, all parallel. The searches for lower electronic states keep that order, and no Hubbard U is used. For this record DFT relaxed all but the 30 held atoms of the slab's 90 (Cu₃₀Cl₆₀), in a periodic cell of 13.04 by 13.04 Å at 101° (1.67 nm²) that is 27.5 Å high.", "dft": "Plane-wave PAW DFT in our DFT code, with a cutoff of 570 eV (around which the plane waves fade out), the Γ point alone, Gaussian smearing of 0.02 eV and a dipole correction. Each gas is one molecule in a box, at the same cutoff. Structures were converged on r²SCAN+rVV10's own forces, to 0.03 eV/Å unless a doubt says otherwise, by our optimiser, in which a learned potential only chooses the next point. Each energy is then a single point with a search for lower electronic states, magnetic ones included. The values in HSE06-D3(BJ), rev-vdW-DF2 and RPBE are such single points on r²SCAN+rVV10's structures, and not those methods' own minima or saddles. RPBE has no dispersion term, so can put a state that dispersion binds, as it does a large adsorbed molecule, far too high.", "search": "Each changed surface was searched with the potential PET-MAD-S 1.6, learned from r²SCAN without spin, with D3(BJ) added, in 144 to 480 relaxations from random starts, short hot dynamics, ligands placed anew and hops of anions. The lowest forms were then annealed and ranked again by a second learned potential, for further starts. Only forms in which every ligand is whole and bonded to the reacting atom, and no other metal atom has moved by over 1.6 Å, were counted. Those counts include a deeper search, from new starts and with more moves of anions, for the surface without its Cu atom and 2 Cl. The vacancy was also searched without the limit on moves, which gained 0.1 eV at most. Molecules' shapes and spins were searched with the learned potential OrbMol-v2. DFT relaxed the lowest one or few of each, and its own lowest is given. A lower form may exist.", "crystal": "The bulk crystal is CuCl₂ in the space group C2/m, relaxed in r²SCAN+rVV10, with a 7×7×4 mesh of k-points. It starts as a ferromagnet, and its largest moment in μB ends at 0.7 in HSE06-D3(BJ), 0.5 in RPBE, 0.5 in rev-vdW-DF2 and 0.6 in r²SCAN+rVV10."}, "known_errors": ["This sort of step hasn't been checked against measurements on surfaces.", "A search with twice the effort and another seed led DFT to a form of one of the changed surfaces over 0.1 eV lower in 11 of 46 repeated cases (by up to 1.33 eV). Those repeats were made without any deeper search. On halides, slabs with 1.5 to 2.1 times the atoms changed 12 cases' energies by 0.076 eV on average (2.1% of their mean size), and by at most 0.22. VASP, on the same structures and where it found the same total moments, changed 26 cases' energies by 0.035 eV on average (1.3% of their mean size), and by at most 0.18. A finer k-mesh changed 24 cases' energies by 0.007 eV on average (0.2% of their mean size), and by at most 0.08.", "With two or more ligands on the atom, one search alone can miss a far lower form. ", "Molecules and crystals passed our check of the changes between like cases, against measured or tabulated enthalpies, which include the vibrations that these energies lack. r²SCAN+rVV10's mean errors, with their shares of the enthalpies' mean size, were 0.17 eV (5%) for 19 sublimations of halides, 0.10 eV (9%) for 13 gaseous dimers and adducts, 0.31 eV (33%) for 9 gas reactions that each exchange two to four F for Cl (half of it from InF₃ alone) and 0.33 eV (35%) for 4 reactions that form gaseous acetylacetonates. In the first two groups its values mostly lie above the enthalpies. On r²SCAN+rVV10's structures the four shares were 4, 8, 50 and 52% in HSE06-D3(BJ); 11, 10, 39 and 46% in rev-vdW-DF2; 43, 42, 41 and 53% in RPBE; 4, 5, 35 and 24% in ωB97M-V.", "Energies are electronic ones, extrapolated to no smearing, with no zero-point, thermal or entropy terms and no spin–orbit coupling. They hold for this slab and coverage, and the slab's size wasn't varied for this case.", "These are differences between minima. No barrier was calculated, nor any decomposition of the ligands, and each gas is the one written molecule, though some would condense or form larger ones."], "values": [{"quantity": "energy to take up the last ligand", "definition": "[the starting surface] + PF₃ → [the surface with 1 PF₃ on its Cu atom]", "eV": {"r²SCAN+rVV10": 0.34, "HSE06-D3(BJ)": 0.52, "rev-vdW-DF2": 0.41, "RPBE": 0.81}, "agreement": "The 3 methods with dispersion agree on the sign, and span 0.18 eV, or 53% of r²SCAN+rVV10's value. RPBE, without dispersion, has the same sign as r²SCAN+rVV10."}, {"quantity": "energy for the atom to leave with its ligands", "definition": "[the surface with 1 PF₃ on its Cu atom] → [the surface without its Cu atom and 2 Cl] + CuCl₂(PF₃)", "eV": {"r²SCAN+rVV10": 2.36, "HSE06-D3(BJ)": 2.47, "rev-vdW-DF2": 1.85, "RPBE": 0.15}, "agreement": "The 3 methods with dispersion agree on the sign, and span 0.62 eV, or 26% of r²SCAN+rVV10's value. RPBE, without dispersion, has the same sign as r²SCAN+rVV10."}, {"quantity": "energy for the atom to leave as its plain halide", "definition": "[the starting surface] → [the surface without its Cu atom and 2 Cl] + CuCl₂", "eV": {"r²SCAN+rVV10": 3.57, "HSE06-D3(BJ)": 3.71, "rev-vdW-DF2": 2.79, "RPBE": 1.26}, "agreement": "The 3 methods with dispersion agree on the sign, and span 0.92 eV, or 26% of r²SCAN+rVV10's value. RPBE, without dispersion, has the same sign as r²SCAN+rVV10."}, {"quantity": "energy of the whole removal from this site", "definition": "[the starting surface] + PF₃ → [the surface without its Cu atom and 2 Cl] + CuCl₂(PF₃)", "eV": {"r²SCAN+rVV10": 2.7, "HSE06-D3(BJ)": 3.0, "rev-vdW-DF2": 2.26, "RPBE": 0.96}, "agreement": "The 3 methods with dispersion agree on the sign, and span 0.74 eV, or 27% of r²SCAN+rVV10's value. RPBE, without dispersion, has the same sign as r²SCAN+rVV10."}, {"quantity": "energy of the whole removal from the bulk crystal", "definition": "[one Cu atom's share of the bulk crystal] + PF₃ → CuCl₂(PF₃)", "eV": {"r²SCAN+rVV10": 1.15, "HSE06-D3(BJ)": 1.4, "rev-vdW-DF2": 1.03, "RPBE": 0.24}, "agreement": "The 3 methods with dispersion agree on the sign, and span 0.37 eV, or 32% of r²SCAN+rVV10's value. RPBE, without dispersion, has the same sign as r²SCAN+rVV10."}], "notes": ["In 4 of the slabs the program warned of a lower magnetic state than the order that is kept.", "In the search for the surface with 1 PF₃ on its Cu atom, the learned potential met a form 0.12 eV below its own lowest, in which a ligand was no longer bonded to the reacting atom, and which DFT didn't calculate. That form was passed over, so the state may be metastable.", "In RPBE and rev-vdW-DF2 a slab has next to no gap where r²SCAN+rVV10 gives it one, so those values are less sure.", "In r²SCAN+rVV10 the last PF₃'s uptake costs energy. Only forms that hold it on this Cu atom were counted, so that state may be a forced one, whose energy includes the cost of opening the site, or a lower form was missed.", "HSE06-D3(BJ)'s values are less sure, since the program warned of the surface without its Cu atom and 2 Cl (lower energy magnetic state).", "rev-vdW-DF2's values are less sure, since the program warned of the starting surface, the surface with 1 PF₃ on its Cu atom, the surface without its Cu atom and 2 Cl and CuCl₂ (lower energy magnetic state, fractionally occupied shell).", "RPBE's values are less sure, since the program warned of the starting surface, the surface with 1 PF₃ on its Cu atom, the surface without its Cu atom and 2 Cl and CuCl₂ (lower energy magnetic state, changed orbitals)."], "states": {"about": "All of these are r²SCAN+rVV10's, unless a key names another method. An atom's number is its place in the cell, and a bonded neighbour is any atom within about 1.3 times the sum of the covalent radii. Atoms' moments are Hirshfeld's. A slab's gap and edges are those of the whole thin slab at its k-points, surface states and underside included, so they aren't the material's own. Where a molecule has no bound empty level, its LUMO is a state of its box. The dipole is the whole cell's, and is positive where its positive end is on top. Numbers differ from state to state. Positions are those of the reacting atom, its ligands and their bonded neighbours, or of the atoms around a vacancy, with the vacuum along +z.", "each": [{"state": "the starting surface", "formula": "Cu₃₀Cl₆₀", "bonded_neighbours_Å": {"Cu22": "Cl46 2.28, Cl54 2.28, Cl73 2.28, Cl81 2.28"}, "bonds_that_tie_it_to_the_surface_Å": {"Cu22": [2.28, 2.28, 2.28, 2.28]}, "bader_charges_e": {"Cu22": 1.01}, "moments_muB": {"cell": 30.0, "Cu22": 0.58, "sizes on the other Cu": "0.58 to 0.58"}, "gap_eV": {"r²SCAN+rVV10": 0.87, "HSE06-D3(BJ)": 2.53}, "band_edges_from_the_vacuum_eV": {"r²SCAN+rVV10": {"highest_filled": -7.12, "lowest_empty": -6.25}, "HSE06-D3(BJ)": {"highest_filled": -7.99, "lowest_empty": -5.46}}, "dipole_e_Å": 0.0, "positions_Å": "Cu22 5.84 7.99 13.11; Cl46 7.50 8.77 11.75; Cl54 5.40 6.21 11.75; Cl73 6.27 9.77 14.47; Cl81 4.18 7.21 14.47"}, {"state": "the surface with 1 PF₃ on its Cu atom", "formula": "Cu₃₀PCl₆₀F₃", "other_starts_relaxed_by_dft_lie_higher_by_eV": [0.3, 0.82], "bonded_neighbours_Å": {"Cu22": "P91 2.25, Cl73 2.29, Cl46 2.30, Cl55 2.37, Cl81 2.45"}, "bonds_that_tie_it_to_the_surface_Å": {"Cu22": [2.29, 2.3, 2.37, 2.45]}, "ligands'_bonds_to_metal_atoms_Å": ["PF₃: P91–Cu22 2.25"], "rise_from_its_starting_place_Å": 1.38, "bader_charges_e": {"Cu22": 0.91, "P91": 2.63, "sum over the ligands": 0.21}, "moments_muB": {"cell": 30.0, "Cu22": 0.52, "sizes on the other Cu": "0.57 to 0.60"}, "gap_eV": {"r²SCAN+rVV10": 0.57, "HSE06-D3(BJ)": 2.11}, "band_edges_from_the_vacuum_eV": {"r²SCAN+rVV10": {"highest_filled": -6.62, "lowest_empty": -6.04}, "HSE06-D3(BJ)": {"highest_filled": -7.48, "lowest_empty": -5.38}}, "dipole_e_Å": 0.47, "positions_Å": "Cu22 6.37 8.12 14.49; Cl46 7.18 8.81 12.45; Cl55 7.89 6.30 14.60; Cl73 6.17 10.33 15.02; Cl81 4.07 7.32 14.35; P91 5.97 7.69 16.66; F92 5.66 6.23 17.07; F93 4.80 8.44 17.32; F94 7.11 8.02 17.65"}, {"state": "PF₃", "formula": "PF₃", "bader_charges_e": {"P1": 2.46}}, {"state": "the surface without its Cu atom and 2 Cl", "formula": "Cu₂₉Cl₅₈", "other_starts_relaxed_by_dft_lie_higher_by_eV": [0.18, 0.59], "bonded_neighbours_Å": {"Cl53": "Cu24 2.13, Cu10 2.65", "Cl45": "Cu18 2.13, Cu6 2.65", "Cu24": "Cl53 2.13, Cl84 2.23, Cl61 2.26, Cl81 2.55", "Cu18": "Cl45 2.13, Cl69 2.23, Cl39 2.26, Cl70 2.55", "Cu10": "Cl54 2.27, Cl51 2.28, Cl62 2.29, Cl59 2.32, Cl53 2.65", "Cu6": "Cl54 2.27, Cl51 2.28, Cl46 2.29, Cl43 2.32, Cl45 2.65"}, "moments_muB": {"cell": 29.0, "sizes on the other Cu": "0.57 to 0.59"}, "gap_eV": {"r²SCAN+rVV10": 0.5, "HSE06-D3(BJ)": 2.05}, "dipole_e_Å": 0.07, "positions_Å": "Cu6 9.26 7.32 13.03; Cu10 7.19 4.78 13.03; Cu18 7.91 10.75 12.78; Cu24 3.55 5.42 12.78; Cl45 7.45 8.87 11.88; Cl53 5.30 6.25 11.88"}, {"state": "CuCl₂(PF₃)", "formula": "CuPCl₂F₃", "bonded_neighbours_Å": {"Cu1": "Cl2 2.08, Cl3 2.11, P4 2.17"}, "bader_charges_e": {"Cu1": 0.81, "Cl2": -0.53, "Cl3": -0.52, "P4": 2.66}, "moments_muB": {"molecule": 1.0, "Cu1": 0.5, "Cl2": 0.17, "Cl3": 0.16, "P4": 0.11}, "homo_lumo_gap_eV": {"r²SCAN+rVV10": 1.23, "HSE06-D3(BJ)": 2.72}, "positions_Å": "Cu1 8.96 7.93 8.62; Cl2 10.09 7.79 10.37; Cl3 8.64 8.08 6.54; P4 6.83 7.95 9.04; F5 6.06 9.19 8.54; F6 6.32 7.87 10.50; F7 6.02 6.81 8.40"}, {"state": "CuCl₂", "formula": "CuCl₂", "bonded_neighbours_Å": {"Cu1": "Cl2 2.03, Cl3 2.03"}, "bader_charges_e": {"Cu1": 0.87, "Cl3": -0.43}, "moments_muB": {"molecule": 1.0, "Cu1": 0.49, "Cl2": 0.26, "Cl3": 0.26}}]}, "run_times": ["r²SCAN+rVV10 relaxation in our DFT code, with the learned potential PET-MAD choosing the steps, 11 runs (87 to 94 atoms): 189 to 610 s each on 16 vCPUs (AMD EPYC, Intel Xeon).", "r²SCAN+rVV10 single point in our DFT code, with a search for lower electronic states, 11 runs (87 to 94 atoms): 120 to 581 s each on 16 vCPUs (AMD EPYC, Intel Xeon).", "search for low forms with the learned potential PET-MAD and D3(BJ), 5 runs (87 to 94 atoms): 651 to 1,837 s each on 16 vCPUs (AMD EPYC).", "search for low forms with the learned potential PET-MAD and D3(BJ) (90 atoms): 885 s on 32 vCPUs (Intel Xeon).", "rev-vdW-DF2 single point in our DFT code, with a search for lower electronic states, 4 runs (87 to 94 atoms): 92 to 219 s each on 16 vCPUs (AMD EPYC).", "RPBE single point in our DFT code, with a search for lower electronic states, 4 runs (87 to 94 atoms): 75 to 116 s each on 16 vCPUs (AMD EPYC).", "HSE06-D3(BJ) single point in our DFT code, with a search for lower electronic states, 3 runs (87 to 90 atoms): 19 to 24 s each on one H200.", "anneals by molecular dynamics, and relaxations with a learned potential, and not DFT, 3 runs (87 to 94 atoms): 73 to 106 s each on one shared H100.", "HSE06-D3(BJ) single point in our DFT code, with a search for lower electronic states (94 atoms): 1,115 s on 16 vCPUs (Intel Xeon 6975P-C).", "search for a molecule's low forms with the learned potential OrbMol-v2, 3 runs (3 to 7 atoms): 11 to 15 s each on 8 vCPUs (AMD EPYC, Intel Xeon).", "r²SCAN+rVV10 relaxation of a molecule in our DFT code, with the learned potential OrbMol-v2 choosing the steps, 3 runs (3 to 7 atoms): 17 to 122 s each on 16 vCPUs (AMD EPYC).", "r²SCAN+rVV10 single point of a molecule in our DFT code, with a search for lower electronic states, 2 runs (3 to 4 atoms): 38 to 78 s each on 8 vCPUs (AMD EPYC).", "rev-vdW-DF2 single point of a molecule in our DFT code, with a search for lower electronic states, 2 runs (3 to 4 atoms): 18 to 66 s each on 8 vCPUs (AMD EPYC).", "RPBE single point of a molecule in our DFT code, with a search for lower electronic states, 2 runs (3 to 4 atoms): 12 to 74 s each on 8 vCPUs (AMD EPYC).", "HSE06-D3(BJ) single point of a molecule in our DFT code, with a search for lower electronic states (4 atoms): 23 s on 8 vCPUs (AMD EPYC).", "ωB97M-V single point of a molecule in our DFT code, with a search for lower electronic states (4 atoms): 57 s on 8 vCPUs (AMD EPYC).", "r²SCAN+rVV10 single point of a molecule in our DFT code, with a search for lower electronic states (7 atoms): 59 s on 16 vCPUs (AMD EPYC).", "rev-vdW-DF2 single point of a molecule in our DFT code, with a search for lower electronic states (7 atoms): 47 s on 16 vCPUs (Intel Xeon 6975P-C).", "RPBE single point of a molecule in our DFT code, with a search for lower electronic states (7 atoms): 28 s on 16 vCPUs (AMD EPYC).", "HSE06-D3(BJ) single point of a molecule in our DFT code, with a search for lower electronic states (7 atoms): 35 s on 16 vCPUs (AMD EPYC).", "ωB97M-V single point of a molecule in our DFT code, with a search for lower electronic states (7 atoms): 84 s on 16 vCPUs (AMD EPYC).", "HSE06-D3(BJ) single point of a molecule in our DFT code, with a search for lower electronic states (3 atoms): 17 s on one H200.", "ωB97M-V single point of a molecule in our DFT code, with a search for lower electronic states (3 atoms): 19 s on one H200.", "r²SCAN+rVV10 single point of the bulk crystal in our DFT code, with a search for lower electronic states (3 atoms): 8 s on 16 vCPUs (AMD EPYC).", "rev-vdW-DF2 single point of the bulk crystal in our DFT code, with a search for lower electronic states (3 atoms): 7 s on 16 vCPUs (AMD EPYC).", "RPBE single point of the bulk crystal in our DFT code, with a search for lower electronic states (3 atoms): 7 s on 16 vCPUs (AMD EPYC).", "HSE06-D3(BJ) single point of the bulk crystal in our DFT code, with a search for lower electronic states (3 atoms): 12 s on one H100."]}